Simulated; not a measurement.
{"formula": "AlV2O4", "space_group": "I4_1/amd", "property": "magnetic ground state among collinear orders", "method": {"name": "r²SCAN+U (U = 1 eV on V)", "program": "dft", "known_error": "On oxides and halides with a U in our tests, it told rightly whether a magnet has a net moment or is an antiferromagnet in 158 of 184, missed measured ordered moments by 0.3 μB on average, and gave an order to 10 of 11 that really have none."}, "notes": ["The moments are spins alone, and a site's is that within a sphere whose radius is about 0.4 of its atom's shortest bond."], "caution": "Some of these results are doubtful; see the notes after them.", "values": {"magnetic_order": "antiferromagnetic", "kind_of_order_is_decided_in_this_method": true, "net_moment_μB_per_formula_unit": 0.0, "site_moments_μB": {"V": [1.83, -1.83]}, "list_of_orders": [{"order": "the ground state's order (spins opposed in none of the V–V pairs at 2.91 Å, all at 2.95 Å and none at 5.14 Å)", "energy_meV_per_magnetic_atom": -184}, {"order": "spins opposed in all of the V–V pairs at 2.91 Å, half at 2.95 Å and all at 5.14 Å", "energy_meV_per_magnetic_atom": -148}, {"order": "spins opposed in half of the V–V pairs at 2.91 Å, 3/4 at 2.95 Å and half at 5.14 Å", "energy_meV_per_magnetic_atom": -128}, {"order": "spins opposed in none of the V–V pairs at 2.91 Å, half at 2.95 Å and all at 5.14 Å", "energy_meV_per_magnetic_atom": -96}, {"order": "parallel spins", "energy_meV_per_magnetic_atom": 0}]}, "structure": {"origin_choice": 2, "cell": {"a": 5.807, "c": 8.38}, "sites": [["Al", "4a", 0, 0.75, 0.125], ["V", "8d", 0, 0, 0.5], ["O", "16h", 0, -0.0014, 0.2494]], "relaxed_in": "r²SCAN+U (U = 1 eV on V)", "starting_structure": "a calculated one from the Materials Project"}, "ground_state": {"method": "r²SCAN+U", "program": "dft", "energy_above_hull_meV_per_atom": 0}, "notes_on_the_results": {"notes": ["By their coarse meshes of k-points, the list's energies can be several meV off.", "Spins are parallel out to 2.90 Å, and opposed in all of the V–V pairs at 2.93 Å. The spins form alternating (001) layers, 2.1 Å apart.", "This is the lowest state found from nine collinear starts. The list's distances and energies, per V, are from rougher runs with fewer k-points, on the structure relaxed from parallel spins. With the two compared states relaxed and with the full k-points, this state lies 192 meV per V below parallel spins. The list leaves out further states, from −93 up.", "The electrons with a U may settle in several states, and this is the lowest that a search found in this cell. The orbitals with a U have less symmetry than the starting structure, and the atoms were free to follow. A run that starts from free atoms' orbitals, with high parallel spins, ends instead in a metal. Before DFT's relaxation, which may have begun from a structure that a learned potential had relaxed, that lies 6 meV per atom above the lowest state that a search of the orbitals finds.", "The crystal comes out as a metal with its U, which suits insulators: a U favours moments, and an order of charges or orbitals that would open a gap can be missed."]}}